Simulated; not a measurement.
{"formula": "BaGaSnH", "space_group": "P3m1", "property": "point defect", "of": {"defect": "N on Sn's site"}, "method": {"name": "HSE06 supercell at one k-point, with the atoms held where r²SCAN left them after a search in PBEsol, and corrected for its size", "program": "VASP 6.6.1, with our DFT code for the band gap and the permittivities, our DFT code for the step to the valence-band top, and pydefect 0.10.1 for the correction", "known_error": "Twenty donors' levels were 0.13 eV from measured ones on average, but the eight deeper than 0.1 eV were 0.3 off and the worst 1.2. Any check of this hybrid's levels against measurement, here or in the notes, used r²SCAN's step from the supercell's highest filled level to the valence-band top. None was repeated with the hybrid's own step, which is used here. That step is calculated in our DFT code, and is taken to be the same in VASP."}, "notes": ["Only the nearest neighbours are listed, so longer bonds may be left out.", "The remaining notes are on the crystal's structure and ground state.", "With spin–orbit coupling a gap in r²SCAN is usually too narrow, so it needn't be nearer the real one than the gap without."], "structure": {"cell": {"a": 4.561, "c": 5.387}, "sites": [["Ba", "1a", 0, 0, 0], ["Ga", "1b", "1/3", "2/3", 0.4172], ["Sn", "1c", "2/3", "1/3", 0.5419], ["H", "1b", "1/3", "2/3", 0.0985]], "relaxed_in": "r²SCAN", "starting_structure": "a calculated one from the Materials Project"}, "values": {"host_band_gap_eV": 0.82, "stable_charges": [1, -1], "further_charges_may_be_stable": true, "transition_levels": [{"charges": "+1/-1", "above_valence_band_eV": 0.53, "below_conduction_band_eV": 0.29}]}, "ground_state": {"method": "r²SCAN", "program": "our DFT code", "energy_above_hull_meV_per_atom": 0, "magnetic_order": "none"}, "notes_on_the_results": {"notes": ["Charges from +1 to −1 were calculated, in a supercell of 48 atoms whose images lie 10.6 Å apart. There, at one mean-value k-point, away from Γ, VASP relaxed eleven defect structures with PBEsol, and then, with r²SCAN, the best at each charge that the defect held. A relaxation stops, often at its first step in the second functional, once it is predicted to gain under 4 meV more in the first or 8 meV in the second, and that gain is counted. One that runs out of steps may have up to 50 meV left. The size correction (after Kumagai and Oba) uses a static permittivity of 16 to 22 by axis. Across a direct gap of only 0.55 eV that permittivity may be too large, and so the correction too small.", "VASP then ran HSE06 on three of the defect's structures and on the perfect cell, with the atoms held. Those are the states that were stable in r²SCAN or might become so, and the hybrid hasn't tested any other charge. The valence-band top is the perfect cell's highest level, moved by HSE06's own step from its k-point to the true top, and the gap of 0.8 eV is HSE06's by our DFT code. These values leave out spin–orbit coupling, which narrows the ground state's gap by 0.13 eV. The step from the perfect cell's highest filled level to the valence-band top is 0.60 eV, by two HSE06 runs in our DFT code on r²SCAN's structures: the perfect supercell at its one k-point, and the crystal's own cell on a k-mesh. Having only one k-point shifts that level, usually downwards through the exact exchange, and counting the step from it cancels that error.", "As the Fermi level rises through the gap, the defect's charge goes from +1 to −1. (+1/−1) lies 0.53 eV above the valence-band top and 0.29 eV below the conduction-band bottom. It takes more than one electron at once, but there the charge 0 lies 0.01 eV higher, so near that a negative U isn't shown.", "Counting from the valence-band top, the study from r²SCAN's energies, in the same gap, has (+1/0) at 0.51 eV; (0/−1) at 0.53 eV.", "At a charge of +1, it has 3 Ga at 2.04 to 2.08 Å and 3 Ba at 3.76 Å, where Sn had 3 Ga at 2.72 Å and 3 Ba at 3.61 Å. At a charge of −1, it has 3 Ga at 1.97 to 2.12 Å and 1 Ba at 3.19 Å, where Sn had 3 Ga at 2.72 Å and 3 Ba at 3.61 Å (of which 2 Ba are now 4.14 to 4.20 Å away), and lies 0.8 Å off the site, and one Ga atom has moved 1.4 Å towards the defect's site.", "The remaining notes are on the crystal's structure and ground state.", "At its size, the gap in r²SCAN is typically 20 to 40% too narrow, by our tests, and can be under half the real one."]}, "run_times": {"this_property": ["Our DFT code, r²SCAN single point (4 atoms, 5×5×5 k-mesh): 6 s on 4 vCPUs (Intel Xeon).", "Our DFT code, HSE06 single point (4 atoms, 144 k-points): 18 s on 16 vCPUs (Intel Xeon).", "Our DFT code, r²SCAN single point with band energies (4 atoms, 243 k-points, bands at 4 k-points): 8 s on 4 vCPUs (Intel Xeon).", "Our DFT code, r²SCAN DFPT Γ-point phonons, permittivity and Born charges with their ground state (4 atoms, 448 k-points, 1,183-point k-mesh for the density and further k-points of its own for the field's response): 34 s on 16 vCPUs (AMD EPYC).", "pydefect, finite-size charge corrections, 12 runs: 2 to 3 s each on 4 vCPUs, summing to 26 s.", "Our DFT code, HSE06 single point of the perfect supercell for the step to the valence-band top (48 atoms, 1 k-point): 29 s on 16 vCPUs (Intel Xeon).", "Our DFT code, HSE06 single point with band edges for the step to the valence-band top (4 atoms, 245 k-points): 20 s on 16 vCPUs (Intel Xeon).", "Its runs, timed or not, include those on the perfect crystal, and the semilocal search for the defect's structures."]}}